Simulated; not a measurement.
{"formula": "Zr3TlIn2", "space_group": "P4/mmm", "property": "optical response and colour of a metal", "method": {"name": "r²SCAN", "program": "dft", "known_error": "In our tests on 21 metals, its reflectance near 633 nm missed the measured one by 4 percentage points in the median, but by 19 to 28 in copper, TiN and AuAl₂, and in an earlier test by 38 in VN."}, "notes": ["The spectrum is that of independent particles, without local fields or spin–orbit coupling. The free electrons' damping isn't calculated, but taken as 0.1 eV. The transitions between bands are smeared by 0.1 eV, and their lifetimes, which would smooth peaks and dips, are left out.", "A reflectance is a flat surface's at normal incidence, and the colour is that of its mirror reflection in daylight. They and ε are means over polarisations. The film is free-standing and has that mean ε, and the sunlight is AM1.5G. The sphere is far smaller than the wavelength, and a value for a range is a mean over photon energy.", "The lowest plasmon is taken as the first energy at which ε₁ rises through zero with an ε₂ under 2, or under 5 if that zero is sharp. The strongest peak of energy loss can lie far higher. Over 8 eV ε₁ often grazes zero, so the plasmon can be many eV wide, and another zero could have counted. Its energy hasn't been tested against measurement."], "structure": {"cell": {"a": 3.166, "c": 13.258}, "sites": [["Zr", "1a", 0, 0, 0], ["Zr", "2g", 0, 0, 0.3304], ["Tl", "1d", 0.5, 0.5, 0.5], ["In", "2h", 0.5, 0.5, 0.1659]], "relaxed_in": "r²SCAN", "starting_structure": "a calculated one from the Alexandria database"}, "values": {"unscreened_plasma_energy_of_free_electrons_eV": 4.94, "least_unscreened_plasma_energy_over_polarisations_eV": 3.27, "polarisation_of_plasmon_and_onset": "across c", "lowest_plasmon_eV": 14.3, "interband_onset_eV": null, "reflectance_percent": {"450 nm": 47, "550 nm": 45, "633 nm": 49, "650 nm": 50}, "permittivity_at_633_nm": {"ε1": 2.3, "ε2": 17}, "interband_ε2": {"0.5 eV": 23, "0.75 eV": 17, "1 eV": 16, "1.25 eV": 20, "1.5 eV": 20, "2 eV": 17, "3 eV": 17, "5 eV": 12}, "colour_CIELAB": {"L*": 74, "a*": 3, "b*": -1, "C*": 3}, "sunlight_absorbed_by_an_opaque_piece_percent": 47, "daylight_through_a_10_nm_film_percent": 28, "width_of_hyperbolic_range_eV": 0.0, "absorption_of_a_small_sphere_in_water_um2_per_um3": {"400 to 700 nm": 13, "700 to 1350 nm": 6.5}, "mean_interband_ε2_from_800_to_2500_nm": 18}, "ground_state": {"method": "r²SCAN", "program": "dft", "energy_above_hull_meV_per_atom": 1, "magnetic_order": "none"}, "notes_on_the_results": {"notes": ["The free electrons' plasma energy is 4.94 eV (5.6 across c and 3.3 along c). The plasmon is given for light polarised across c, where the crystal conducts best. That polarisation's ε₁ first rises through zero at 1.28 eV, but with an ε₂ of 18 that is too damped to count as a plasmon. The lowest zero that is sharp, or has little loss, is the plasmon at 14.30 eV.", "Up to 8 eV, the mean ε₂ of the transitions between bands has a local peak of 21 at 1.4 eV. For light polarised across c, the ε₂ of the transitions between bands is already over 1 at 0.3 eV, the lowest energy that is looked at, so no onset is given. A clear window, in which it stays under 1 just above the plasmon, is looked for only where the plasmon lies under 5 eV.", "The absorption of a small sphere of it in water has no strong, clear peak between 0.5 and 5 eV, but rises to 44 μm² per μm³ by 5 eV. The sphere's plasmon needs ε₁ near −3.5 and a small ε₂.", "From 3.81 eV to 5.19 eV, ε₁ is negative for one polarisation and positive for another, and that is the widest of several such stretches. But to count as hyperbolic it has to be larger in size than ε₂ in both, and no such range is 0.05 eV wide. Within that stretch it comes nearest at 4.60 eV, where ε is −3.6 + 15i across c and 2.7 + 11i along c."]}, "run_times": {"this_property": ["r²SCAN single point with independent-particle optics (6 atoms, 484 k-points, 242-point k-mesh for the optics, 92 bands, k·p interpolation between the k-points): 73 s on 4 vCPUs (Intel Xeon)."]}}